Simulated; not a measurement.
{"formula": "AgI2Cl4", "space_group": "Imm2", "property": "magnetic ordering temperature, exchange couplings and magnons", "method": {"name": "r²SCAN linear response, with a classical Monte Carlo", "program": "The DFT code and UppASD 6.0.2"}, "notes": ["These values belong to the calculated collinear order, which may well not be the real one, and another order would have others.", "The spins are turned slightly, with all the electrons free to relax, and the energy is mapped on E = −Σ J e·e over pairs of unit vectors, so a positive J favours parallel spins.", "The Curie–Weiss temperature is much rougher than an ordering temperature, and can have the wrong sign where couplings compete.", "A coupling's neighbours are the number of such pairs that an atom of its first site has, on average.", "An element's sites are numbered as they come in the structure.", "The values leave out spin–orbit coupling.", "The remaining notes are on the crystal's structure and ground state.", "Without a U, r²SCAN+rVV10 can turn an insulating oxide or halide with moments into a metal.", "r²SCAN+rVV10 can give a metal moments that are too large, or that the real one lacks, and can choose the wrong order."], "caution": "Some of these results are doubtful; see the notes after them.", "values": {"curie_temperature_K": 22, "mean_field_temperature_K": 111, "curie_weiss_temperature_K": 108, "model_keeps_the_order": true, "magnon_bandwidth_meV": 784, "spin_wave_stiffness_meV_Å2": 335, "exchange_stiffness_pJ_per_m": 0.12, "mean_spins_with_what_they_induce_μB": {"Ag": 0.12, "Cl2": 0.14}, "chief_couplings": [{"pair": "Ag–Cl2", "distance_Å": 2.48, "neighbours": 2, "J_meV": 13.4}, {"pair": "Ag–Cl2", "distance_Å": 5.72, "neighbours": 2, "J_meV": -1.1}, {"pair": "Ag–Cl2", "distance_Å": 7.8, "neighbours": 4, "J_meV": 0.1}, {"pair": "Ag–Ag", "distance_Å": 3.65, "neighbours": 2, "J_meV": -3.9}, {"pair": "Cl2–Cl2", "distance_Å": 3.65, "neighbours": 2, "J_meV": 5.7}]}, "structure": {"cell": {"a": 3.646, "b": 12.488, "c": 9.202}, "sites": [["Ag", "2a", 0, 0, 0], ["I", "4d", 0, 0.1853, 0.446], ["Cl", "2a", 0, 0, 0.5752], ["Cl", "2b", 0, 0.5, 0.6825], ["Cl", "4d", 0, 0.3666, 0.3386]], "relaxed_in": "r²SCAN+rVV10", "starting_structure": "a calculated one from the Alexandria database"}, "ground_state": {"method": "r²SCAN+rVV10", "program": "dft", "energy_above_hull_meV_per_atom": 80, "magnetic_order": "ferromagnetic", "kind_of_order_is_decided_in_this_method": false}, "notes_on_the_results": {"notes": ["No d or f shell in it has a moment of over 0.25 μB, so the model takes the atoms with the largest moments for its spins. Such moments needn't act as rigid spins, so its temperatures may be far off.", "An oxide or a halide without a gap is often a false metal, whose couplings can be far from the real crystal's.", "In this calculation it is a metal. The spins of Cl2 are given the atoms' own moments, by Hirshfeld's partitioning, since the DFT code's figure for the moment that turns with each is much smaller, or of the other sign. The magnons depend on that choice, and are rough. Divalent silver is like divalent copper, for which KCuF₃ came out over four times too warm, and it has hardly been tested here.", "All of one atom's couplings add up to: Ag +18.1, Cl2 +36.0 meV. The model fades them out between 12 and 24 Å, and each sum is of the faded ones, though the chief couplings are given whole.", "In the model this order is stable against every small turn, so no spiral, canting or other order lies lower.", "Moments this small change their size as they turn, which the model leaves out, so the temperatures may be wrong by a factor of two or more.", "The magnons are from linear spin-wave theory without anisotropy. Their stiffness is the geometric mean of three principal values that run from 250 to 450 meV Å². The stiffness is for the crystal's own net moment, which is 0.70 times the sum of the model's spins. The higher magnons would be broadened by the electrons' spin flips. The model holds these small moments at a fixed size, so its magnons may be far off.", "The response is on a k-mesh of 540 points, with a smearing of 0.1 eV.", "A metal's distant couplings converge slowly. In our test on 142 metals of up to 16 atoms, by the force theorem, a k-mesh 1.5 times as fine, with the couplings faded out by 36 Å, changed the mean-field temperature by a median 1%. It changed those stiffnesses and magnon speeds that we would give as values by a median 3%, and one in ten by over 14%, and it reversed the order's stability against small turns in 9 of the metals.", "The remaining notes are on the crystal's structure and ground state.", "The crystal's relaxation began in space group Cm with 7 atoms in the primitive cell, and ended within 0.03 Å of the higher symmetry of space group Imm2.", "The magnetic order is undecided, since the lowest states are too close to rank with confidence."]}, "run_times": {"this_property": ["r²SCAN single point (7 atoms, 81 k-points, spin-polarised, light settings): 39 s on 4 vCPUs (Intel Xeon).", "r²SCAN single point with exchange couplings (7 atoms, 540 k-points, spin-polarised): 4.6 min on 16 vCPUs (Intel Xeon).", "UppASD, classical Heisenberg Monte Carlo temperature scan with the model's ground state and spin waves (2 spins and 566 couplings per cell, supercells of some thousands of spins): 3.0 min on 2 vCPUs (AMD EPYC).", "Together these used 82 vCPU-minutes."]}}